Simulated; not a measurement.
{"formula": "Cu2InGaTe2Se2", "space_group": "C2", "property": "point defect", "of": {"defect": "F on Te's site"}, "method": {"name": "r²SCAN+rVV10 supercell at one k-point, searched from several starting structures in PBEsol, corrected for its size, and set against HSE06's band edges", "program": "VASP 6.6.1, with our DFT code for the band edges and the permittivity, and pydefect 0.10.1 for the correction", "known_error": "Twenty donors' levels were 0.15 eV from measured ones on average, but the seven deeper than 0.1 eV were 0.4 off and the worst 1.4; formation energies were 0.5 eV off for Schottky and Frenkel pairs, nearly all in halides, and a like calculation of neutral oxygen vacancies was 0.8 eV off."}, "notes": ["Charges from +1 to −1 were calculated, in a supercell of 48 atoms whose images lie 11.0 Å apart. There, at one mean-value k-point, away from Γ, VASP relaxed nine defect structures with PBEsol, and then, with r²SCAN+rVV10, the best at each charge that the defect held. A relaxation stops, often at its first step in the second functional, once it is predicted to gain under 4 meV more in the first or 8 meV in the second, and that gain is counted. One that runs out of steps may have up to 50 meV left. The size correction (after Kumagai and Oba) uses a static permittivity of 12.0 to 12.6 by axis, from our DFT code's perturbation theory with r²SCAN. That functional gives this crystal a direct gap of only 0.38 eV, so the permittivity is a rough one, from a coarse k-mesh that avoids the points of high symmetry.", "F₂ is taken as no richer than at 1000 K and 1 bar, and all else is at 0 K.", "Only the nearest neighbours are listed, so longer bonds may be left out.", "The remaining notes are on the crystal's structure and ground state.", "r²SCAN+rVV10 puts Cu's and Ag's filled d levels too high, so such a compound's gap is typically 0.6 to 1.1 eV too narrow, and can close.", "With spin–orbit coupling a gap in r²SCAN+rVV10 is usually too narrow, so it needn't be nearer the real one than the gap without."], "caution": "Some of these results are doubtful; see the notes after them.", "structure": {"cell": {"a": 8.336, "b": 11.744, "c": 5.893, "beta": 134.89}, "sites": [["Cu", "2a", 0, 0, 0], ["Cu", "2b", 0, 0.2748, 0.5], ["In", "2a", 0, 0.5055, 0], ["Ga", "2b", 0, 0.769, 0.5], ["Te", "4c", 0.2236, 0.1433, 0.9858], ["Se", "4c", 0.2354, 0.8826, 0.4725]], "relaxed_in": "r²SCAN+rVV10", "starting_structure": "a calculated one from the Materials Project"}, "values": {"host_band_gap_eV": 0.97, "stable_charges": [1, -1], "transition_levels": [{"charges": "+1/-1", "above_valence_band_eV": 0.37, "below_conduction_band_eV": 0.6}], "formation_energy_with_fermi_level_at_valence_band_top_eV": {"+1": 1.19, "-1": 1.94}, "formation_energy_with_fermi_level_in_mid_gap_eV": 1.45, "growth_for_these_energies": {"favours_the_defect": "most", "chemical_potentials_from_elements_at_0_K_eV": {"F": -3.74, "Te": -0.43}, "in_equilibrium_with": ["the phases into which the crystal would decompose, in its place", "elemental Cu", "solid CuGaSe₂ from the Materials Project", "solid CuInTe₂ from the Materials Project", "solid GaF₃ from the Materials Project", "solid InSe from the Materials Project", "solid CuInSe₂ from the Materials Project"]}}, "ground_state": {"method": "r²SCAN+rVV10", "program": "our DFT code", "energy_above_hull_meV_per_atom": 34, "magnetic_order": "none"}, "notes_on_the_results": {"notes": ["Aligned by the mean electrostatic potential, HSE06's valence-band top lies 0.43 eV below r²SCAN+rVV10's, and its conduction-band bottom 0.19 eV above r²SCAN+rVV10's, whose gap is 0.35 eV with the supercell's settings. These values leave out spin–orbit coupling, which narrows the ground state's gap by 0.11 eV. Unless it is said below, a deep level stays put while those edges move, so its depth changes by that edge's shift.", "The level (+1/−1) takes more than one electron at once (negative U), and there the charge 0 lies 0.34 eV higher by a hydrogen-like estimate.", "At a charge of +1, it has 1 Ga at 1.94 Å and 1 In at 2.27 Å, where Te had 2 Cu at 2.55 Å, 1 Ga at 2.61 Å and 1 In at 2.77 Å (of which 2 Cu are now 3.58 to 3.62 Å away), and lies 0.9 Å off the site. At a charge of −1, it has 1 Ga at 1.86 Å, 1 Cu at 2.52 Å and 1 In at 2.67 Å, where Te had 2 Cu at 2.55 Å, 1 Ga at 2.61 Å and 1 In at 2.77 Å (of which 1 Cu is now 3.44 Å away), and lies 1.2 Å off the site, and one In atom has moved 1.2 Å towards the defect's site.", "These energies put the crystal 34 meV per atom above its competing phases of other formulas, so it is taken as level with them, which narrows the chemical potentials' range or fixes them."]}, "run_times": {"this_property": ["Our DFT code, r²SCAN single point, 2 runs (8 atoms): 21 s (48 k-points) and 23 s (200 k-points) on 4 vCPUs.", "Our DFT code, r²SCAN single point with band energies (8 atoms, 128 k-points, bands at 180 k-points): 18 s on 16 vCPUs (AMD EPYC).", "Our DFT code, r²SCAN single point with band energies, 2 runs (8 atoms): 15 s (128 k-points, bands at 5 k-points) and 19 s (112 k-points, bands at 4 k-points) on 4 vCPUs.", "Our DFT code, HSE06 single point with band energies (8 atoms, 75 k-points, bands at 2 k-points): 2.3 min on 16 vCPUs (AMD EPYC).", "Our DFT code, HSE06 single point (8 atoms, 75 k-points): 77 s on 16 vCPUs (AMD EPYC).", "Our DFT code, r²SCAN DFPT permittivity and Born charges with their ground state (8 atoms, 45 k-points): 8.3 min on 4 vCPUs (Intel Xeon 6975P-C).", "Our DFT code, r²SCAN DFPT Γ-point phonons with their ground state (8 atoms, 45 k-points): 45 min on 4 vCPUs (Intel Xeon 6975P-C).", "pydefect, finite-size charge corrections, 8 runs: 2 to 3 s each on 4 vCPUs (AMD EPYC), summing to 17 s.", "Its runs, timed or not, include those on the perfect crystal, and any on an element, but not those behind its hull of competing phases."]}}